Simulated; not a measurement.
{"property": "core-level binding energies and their shifts (XPS)", "surface": "bare α-Al₂O₃(0001)", "species": "SiMeCl3 (trichloro(methyl)silane), after a reaction on the surface. It is split into CH3Cl2Si (bonded to the surface's Al and O) and Cl (bonded to the surface's Al). Within the adsorbate 1 Si–Cl bond opened. Within the slab 3 Al–O bonds formed.", "structure_from": "r²SCAN+rVV10 in our DFT code relaxed it, after a search with a learned potential. That search was for the whole adsorbate and met this product on the way, so other products may lie lower, and the barrier to it wasn't calculated. In that functional it lies at -2.46 eV from the clean slab and the free adsorbate.", "series": ["Core levels of the products of the adsorption of the methylchlorosilanes on bare α-Al₂O₃(0001), changing the number of Cl", "Core levels of the products of the adsorption of SiMeCl3 on bare oxides, changing the oxide", "Core levels of the products of the adsorption of SiMeCl3 on α-Al₂O₃(0001), changing how the surface is ended"], "slab": "The slab was cut from the bulk crystal, with 4 Al–O₃–Al layers, of which the lowest is held. Its back is bare and relaxed. Here its cell has 56 Al, 84 O, Si, C, 3 H and 3 Cl in all, on 1.37 nm², which makes 0.73 of the added species per nm².", "definition": "A binding energy is the energy that takes one electron out of that atom's core shell, with the other electrons relaxed and the nuclei held, as in the main line of an X-ray photoelectron spectrum (XPS). It counts from the clean face's vacuum level, with the substrate's own lines held where they are on the clean face, as spectra are aligned in practice. A measured spectrum counts from the sample's Fermi level, and so lies several eV lower, so it's the distances between the lines here, the substrate's included, that compare with one. A shift is this line less the other, so that a positive one is a higher binding energy. Its initial-state part is the change in the depth of the shell's Kohn–Sham level without a hole, and its final-state part is the rest, which is negative where the hole is better screened. Satellites, multiplets and vibrations are left out.", "method": "Plane-wave PAW DFT in VASP 6.6.1, in r²SCAN, HSE06 and PBEsol, all on that one structure, with a cutoff of 450 eV, real-space projectors, Gaussian smearing of 0.05 eV, the Γ point, and the Coulomb kernel cut off across the vacuum. The PAW files are Al_GW, O, Si_GW, C, H and Cl_GW. Each energy is the difference of two self-consistent total energies, with and without the hole (ΔSCF). The hole is spherical and has no spin, and the rest of the core is frozen. The runs have no spin. The electron leaves the slab. Our own classical correction turns the thin slab, with a hole in every cell, into a thick solid with one hole. It treats the hole as a charge in a layered dielectric (after Komsa and Pasquarello, Phys. Rev. Lett. 110, 095505, 2013), whose permittivity is the slab's own answer to a field in r²SCAN. With a hole the bands' fillings are held, with few or no empty bands, so VASP's warnings of too few bands and of their order are expected. The energy is minimised until a step gains under 3 meV, or for at most 16 steps (twice, if those still gain over 30), in PBEsol from the ground state's orbitals, and then in each other functional from the last one's. That aims at the state which grows out of the ground state, though where the hole pulls an empty level down, electrons can drift into it. Charges are Bader's, from critic2, and count the hole's own. They're only a rough guide to a shift, since a hole makes its atom's basin swell, and the border between two atoms of one element moves easily. So a species' gain of Bader electrons overstates what the hole draws from the slab, most of all where its atom is bonded to the surface. A bond here is a distance within about 0.4 Å of the sum of two covalent radii. For H that is 0.3 Å, so a line's fragment may be named without an H that bridges to the surface.", "scale": "The calculation gives only differences, so each functional is made to match one measured line of each element, which no shift depends on: Si 2p3/2 at 107.1 eV in SiH4 gas (our estimate from the 107.3 eV that Ozaki et al., 2016 give for Si 2p, which we take for the doublet's centre); Cl 2p3/2 at 207.39 eV in HCl gas (as given by Beach, 1985); C 1s at 290.84 eV in CH4 gas (as given by Wang and Chong, 2025); O 1s at 539.9 eV in H2O gas (as given by Ozaki et al., 2016); Al 2p3/2 at 72.7 eV from the Fermi level in aluminium (as given by Preobrajenski et al., 2021), with HSE06 made to match r²SCAN on AlCl3 gas instead. ", "known_errors": "Our lab check was on OH, water and small molecules on oxides, half of them on TiO₂. r²SCAN missed 14 measured shifts between two lines of one element in one sample by 0.30 eV on average, or 11% of their mean size (HSE06 by 0.31 eV and PBEsol by 0.29 eV), and by 1.1 at most, and had the right sign in 14 of the 14 of 0.2 eV or more. It missed 4 distances between lines of unlike elements by 0.34 eV on average, or 0.16% (HSE06 by 0.26 eV and PBEsol by 0.53 eV), and by 0.5 at most. That met our own marks. It had no case like this one, with such a species on this sort of substrate, so these values' errors may be larger. The scale of Al is set in a metallic crystal, and carries over to other materials less well. On such scales r²SCAN's binding energies of gases were off from measurements by -0.1 to +0.1 eV for Sn, -1.2 to -0.3 eV for Ti, -1.1 to -0.3 eV for Cr, +0.3 to +0.4 eV for Fe and +0.2 to +0.9 eV for Co (at most 0.3%), and no other element was tested. A distance between such a line and another element's has that error too, and shifts between like compounds should be surer. On the molecules by which we chose the PAW files, r²SCAN's shifts differed on average from those of all-electron PySCF, whose whole core relaxes, by 0.18 eV for Si (7%; 6 molecules; 0.11 eV in the final-state part alone), 0.09 eV for Cl (3%; 7 molecules; 0.03 eV in the final-state part alone), 0.05 eV for C (1%; 10 molecules; 0.03 eV in the final-state part alone), 0.03 eV for O (2%; 8 molecules; 0.05 eV in the final-state part alone) and 0.15 eV for Al (6%; 6 molecules; 0.09 eV in the final-state part alone). In tests on a few insulators and semiconductors, a line moved by 0.03 eV on average and 0.16 at most with the holes twice as far apart, at the same coverage (21 holes, in PBEsol); by 0.03 eV on average and 0.10 at most with a thicker slab (9 holes, in PBEsol); by 0.01 eV on average and 0.08 at most with a finer k-mesh (15 holes, in PBEsol); by 0.03 eV on average and 0.13 at most with a cutoff of 600 eV and exact projectors (9 holes, in r²SCAN). Between our thin slabs of one compound, the distance of the substrate's own lines from each other varies by up to about 0.4 eV (0.7 in SrTiO₃). No shift of a surface species from a free molecule was checked against measurements, and such a one also has the error of the face's vacuum level. The lines are for this coverage, and include the field of the species in the other cells. In three PBEsol tests outside metals, a quarter of the coverage moved a line by 0.14 to 0.37 eV, or 14 to 27% of the species' change to the vacuum level. A line also depends on its structure: bonds 0.02 Å shorter moved one molecule's Hf 4f by 0.22 eV.", "substrate": {"about": "Its own lines are of a hole on one atom near the clean slab's middle, which is only 3 Å under its outermost atoms, moved by their initial-state shifts to the mean of that element's atoms there.", "binding_energy_eV": {"Al 2p3/2": {"r²SCAN": 78.69, "HSE06": 78.57, "PBEsol": 78.47}, "O 1s": {"r²SCAN": 535.34, "HSE06": 535.24, "PBEsol": 535.46}}, "electronic_permittivity_in_the_slab's_middle_in_r²SCAN": 3.2, "change_of_the_vacuum_level_from_the_clean_face's_in_r²SCAN_eV": 0.64}, "lines": [{"line": "Si 2p3/2", "atom": "Si1", "which_is": "Si in CH3Cl2Si, bonded to C and 2 Cl, and to O of the surface", "atoms_like_it_with_itself": 1, "bond_lengths_ang": {"C": [1.82], "Cl": [2.04, 2.17], "surface O": [1.65]}, "height_over_the_clean_face's_outermost_heavy_atom_ang": 1.8, "binding_energy_eV": {"r²SCAN": 108.05, "HSE06": 108.1, "PBEsol": 107.9}, "shifts": [{"from": "free SiMeCl3's Si bonded to C and 3 Cl", "eV": {"r²SCAN": -1.1, "HSE06": -1.12, "PBEsol": -1.11}, "initial-state_part_in_r²SCAN_eV": -0.24, "final-state_part_in_r²SCAN_eV": -0.86}], "in_r²SCAN": {"bader_charge_without_and_with_the_hole_e": [2.91, 2.35], "species'_gain_of_bader_electrons_with_the_hole": 0.28, "correction_for_the_hole's_images_already_included_eV": 2.46}}, {"line": "Cl 2p3/2", "atom": "Cl2", "which_is": "Cl in CH3Cl2Si, bonded to Si, and to Al of the surface", "atoms_like_it_with_itself": 1, "bond_lengths_ang": {"Si": [2.17], "surface Al": [2.38]}, "height_over_the_clean_face's_outermost_heavy_atom_ang": 2.4, "binding_energy_eV": {"r²SCAN": 205.61, "HSE06": 205.59, "PBEsol": 205.58}, "shifts": [{"from": "free SiMeCl3's Cl bonded to Si", "eV": {"r²SCAN": -0.66, "HSE06": -0.68, "PBEsol": -0.68}, "initial-state_part_in_r²SCAN_eV": 0.45, "final-state_part_in_r²SCAN_eV": -1.11}], "in_r²SCAN": {"bader_charge_without_and_with_the_hole_e": [-0.77, -0.02], "species'_gain_of_bader_electrons_with_the_hole": 0.15, "correction_for_the_hole's_images_already_included_eV": 2.47}}, {"line": "C 1s", "atom": "C3", "which_is": "C in CH3Cl2Si, bonded to 3 H and Si", "atoms_like_it_with_itself": 1, "bond_lengths_ang": {"H": [1.09, 1.09, 1.09], "Si": [1.82]}, "height_over_the_clean_face's_outermost_heavy_atom_ang": 2.6, "binding_energy_eV": {"r²SCAN": 289.01, "HSE06": 289.03, "PBEsol": 289.08}, "shifts": [{"from": "free SiMeCl3's C bonded to 3 H and Si", "eV": {"r²SCAN": -1.88, "HSE06": -1.9, "PBEsol": -1.85}, "initial-state_part_in_r²SCAN_eV": -0.89, "final-state_part_in_r²SCAN_eV": -0.99}], "in_r²SCAN": {"bader_charge_without_and_with_the_hole_e": [-0.89, -1.49], "species'_gain_of_bader_electrons_with_the_hole": 0.11, "correction_for_the_hole's_images_already_included_eV": 2.53}}, {"line": "Cl 2p3/2", "atom": "Cl4", "which_is": "Cl, bonded to Al of the surface", "atoms_like_it_with_itself": 1, "bond_lengths_ang": {"surface Al": [2.14]}, "height_over_the_clean_face's_outermost_heavy_atom_ang": 2.6, "binding_energy_eV": {"r²SCAN": 203.01, "HSE06": 202.97, "PBEsol": 203.1}, "shifts": [{"from": "free SiMeCl3's Cl bonded to Si", "eV": {"r²SCAN": -3.27, "HSE06": -3.3, "PBEsol": -3.16}, "initial-state_part_in_r²SCAN_eV": -2.49, "final-state_part_in_r²SCAN_eV": -0.78}], "in_r²SCAN": {"bader_charge_without_and_with_the_hole_e": [-0.83, 0.02], "species'_gain_of_bader_electrons_with_the_hole": 0.13, "correction_for_the_hole's_images_already_included_eV": 2.51}}, {"line": "Cl 2p3/2", "atom": "Cl5", "which_is": "Cl in CH3Cl2Si, bonded to Si", "atoms_like_it_with_itself": 1, "bond_lengths_ang": {"Si": [2.04]}, "height_over_the_clean_face's_outermost_heavy_atom_ang": 2.7, "binding_energy_eV": {"r²SCAN": 204.92, "HSE06": 204.89, "PBEsol": 204.92}, "shifts": [{"from": "free SiMeCl3's Cl bonded to Si", "eV": {"r²SCAN": -1.36, "HSE06": -1.38, "PBEsol": -1.35}, "initial-state_part_in_r²SCAN_eV": -0.43, "final-state_part_in_r²SCAN_eV": -0.93}], "in_r²SCAN": {"bader_charge_without_and_with_the_hole_e": [-0.74, 0.03], "species'_gain_of_bader_electrons_with_the_hole": 0.12, "correction_for_the_hole's_images_already_included_eV": 2.53}}, {"line": "O 1s", "atom": "O6", "which_is": "surface O bonded to 2 Al, and to Si of the species", "atoms_like_it_with_itself": 1, "bond_lengths_ang": {"Al": [1.88, 1.95], "species Si": [1.65]}, "height_over_the_clean_face's_outermost_heavy_atom_ang": 0.2, "binding_energy_eV": {"r²SCAN": 537.33, "HSE06": 537.24, "PBEsol": 537.36}, "shifts": [{"from": "the substrate's own line", "eV": {"r²SCAN": 1.99, "HSE06": 2.01, "PBEsol": 1.9}, "initial-state_part_in_r²SCAN_eV": 1.85, "final-state_part_in_r²SCAN_eV": 0.14}], "in_r²SCAN": {"bader_charge_without_and_with_the_hole_e": [-1.66, -0.97], "correction_for_the_hole's_images_already_included_eV": 2.29}}, {"line": "Al 2p3/2", "atom": "Al7", "which_is": "surface Al bonded to 3 O, and to Cl of the species", "atoms_like_it_with_itself": 1, "bond_lengths_ang": {"O": [1.74, 1.75, 1.77], "species Cl": [2.14]}, "height_over_the_clean_face's_outermost_heavy_atom_ang": 0.5, "binding_energy_eV": {"r²SCAN": 77.9, "HSE06": 77.82, "PBEsol": 77.8}, "shifts": [{"from": "the substrate's own line", "eV": {"r²SCAN": -0.8, "HSE06": -0.76, "PBEsol": -0.67}, "initial-state_part_in_r²SCAN_eV": -1.09, "final-state_part_in_r²SCAN_eV": 0.29}], "in_r²SCAN": {"bader_charge_without_and_with_the_hole_e": [2.47, 2.89], "correction_for_the_hole's_images_already_included_eV": 2.29}}, {"line": "Al 2p3/2", "atom": "Al8", "which_is": "surface Al bonded to 3 O, and to Cl of the species", "atoms_like_it_with_itself": 1, "bond_lengths_ang": {"O": [1.71, 1.71, 1.72], "species Cl": [2.38]}, "height_over_the_clean_face's_outermost_heavy_atom_ang": 0.3, "binding_energy_eV": {"r²SCAN": 78.87, "HSE06": 78.81, "PBEsol": 78.72}, "shifts": [{"from": "the substrate's own line", "eV": {"r²SCAN": 0.17, "HSE06": 0.23, "PBEsol": 0.25}, "initial-state_part_in_r²SCAN_eV": -0.13, "final-state_part_in_r²SCAN_eV": 0.3}], "in_r²SCAN": {"bader_charge_without_and_with_the_hole_e": [2.46, 2.88], "correction_for_the_hole's_images_already_included_eV": 2.25}}, {"line": "O 1s", "atom": "O9", "which_is": "surface O bonded to 5 Al", "atoms_like_it_with_itself": 3, "bond_lengths_ang": {"Al": [1.88, 1.88, 2.02, 2.08, 2.26]}, "height_over_the_clean_face's_outermost_heavy_atom_ang": -2.1, "binding_energy_eV": {"r²SCAN": 535.95, "HSE06": 535.85, "PBEsol": 536.05}, "shifts": [{"from": "the substrate's own line", "eV": {"r²SCAN": 0.61, "HSE06": 0.61, "PBEsol": 0.59}, "initial-state_part_in_r²SCAN_eV": 0.67, "final-state_part_in_r²SCAN_eV": -0.06}], "in_r²SCAN": {"bader_charge_without_and_with_the_hole_e": [-1.7, -0.99], "range_of_the_like_atoms'_initial-state_shifts_from_this_one_eV": [-0.24, 0.04], "correction_for_the_hole's_images_already_included_eV": 2.11}}, {"line": "Al 2p3/2", "atom": "Al10", "which_is": "surface Al bonded to 6 O", "atoms_like_it_with_itself": 1, "bond_lengths_ang": {"O": [1.73, 1.74, 1.88, 2.07, 2.08, 2.1]}, "height_over_the_clean_face's_outermost_heavy_atom_ang": -0.7, "binding_energy_eV": {"r²SCAN": 78.83, "HSE06": 78.73, "PBEsol": 78.62}, "shifts": [{"from": "the substrate's own line", "eV": {"r²SCAN": 0.14, "HSE06": 0.16, "PBEsol": 0.15}, "initial-state_part_in_r²SCAN_eV": 0.04, "final-state_part_in_r²SCAN_eV": 0.1}], "in_r²SCAN": {"bader_charge_without_and_with_the_hole_e": [2.49, 2.92], "correction_for_the_hole's_images_already_included_eV": 2.17}}], "agreement_of_the_functionals": {"shifts_whose_sign_they_agree_on": 10, "shifts_whose_sign_they_disagree_on": 0, "their_mean_span": "0.06 eV, or 5% of the shifts' mean size"}, "clean_face's_top_atoms'_binding_energies_in_r²SCAN_eV": ["Al bonded to 3 O, 0.0 Å deep: 79.04", "O bonded to 3 Al, 0.1 Å deep: 535.48", "Al bonded to 6 O, 1.0 Å deep: 78.19", "Al bonded to 6 O, 1.3 Å deep: 78.65"], "structure": {"about": "In Å, with z along the outward normal. The atoms with lines are numbered, and the rest of the species and the slab's nearest atoms follow.", "cell_ang": [[12.576, 0.0, 0.0], [-6.288, 10.891, 0.0], [0.0, 0.0, 21.0]], "atoms": ["Si1 0.00 0.00 0.00", "Cl2 1.83 -0.98 0.62", "C3 -1.41 -0.81 0.81", "Cl4 -0.68 -4.27 0.81", "Cl5 0.29 1.83 0.87", "O6 -0.07 0.04 -1.65", "Al7 -0.71 -4.22 -1.34", "Al8 2.84 -1.10 -1.53", "O9 -1.34 -1.01 -3.94", "Al10 -1.67 0.49 -2.54", "H -2.31 -0.24 0.56", "H -1.26 -0.80 1.90", "H -1.53 -1.83 0.47", "O 4.39 -1.68 -1.93", "O 1.58 -2.13 -2.06", "O 2.59 0.54 -1.97", "O -2.90 -0.60 -1.98", "O 0.80 -4.77 -2.02", "O -1.90 2.11 -1.97", "O -1.98 -5.22 -2.01", "O -0.94 -2.58 -1.99", "Al -1.62 0.45 -5.09", "Al 0.21 -1.77 -3.20", "Al 1.13 1.01 -2.83", "Al -2.50 -2.16 -2.75", "O -0.42 1.37 -3.94", "O -3.05 1.02 -4.03", "Al -2.58 -2.20 -5.40", "O 0.72 2.54 -2.00", "O -3.91 -1.67 -4.11", "O -2.23 -3.54 -4.12", "O 1.32 -0.47 -4.08", "Al -3.44 2.56 -2.76", "O -2.72 -0.55 -6.27", "O -0.22 -0.02 -6.28", "Al -4.34 -0.10 -3.05", "Al -0.75 3.09 -3.03"]}, "run_times": ["the ground state of a slab in VASP, in PBEsol and then r²SCAN and then HSE06, with its answer to a field (148 atoms): 1,865 s on 16 vCPUs (AMD EPYC).", "a core hole of a slab in VASP, in PBEsol and then r²SCAN and then HSE06, 10 runs (148 atoms): 757 to 1,691 s each on 16 vCPUs (AMD EPYC, Intel Xeon)."]}